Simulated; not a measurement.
{"formula": "Ra2SrSe3", "space_group": "P-3m1", "property": "point defect", "of": {"defect": "Ra on Sr's site"}, "method": {"name": "DD-RSH-CAM supercell at one k-point, with the atoms held where r²SCAN+rVV10 left them after a search in PBEsol, and corrected for its size", "program": "VASP 6.6.1, with our DFT code for the band gap and the permittivities, and pydefect 0.10.1 for the correction", "known_error": "This sort of defect wasn't checked systematically, but donors' levels deeper than 0.1 eV were 0.4 eV from measured ones on average, and anion vacancies' 0.2 eV."}, "notes": ["Charges from +2 to −2 were calculated, in a supercell of 54 atoms whose images lie 14.0 Å apart. There, at one mean-value k-point, away from Γ, VASP relaxed 16 defect structures with PBEsol, and then, with r²SCAN+rVV10, the best at each charge that the defect held. A relaxation stops, often at its first step in the second functional, once it is predicted to gain under 4 meV more in the first or 8 meV in the second, and that gain is counted. One that runs out of steps may have up to 50 meV left. The size correction (after Kumagai and Oba) uses a static permittivity of 11.4 to 11.6 by axis.", "An electron that might trap itself beside it wasn't sought. This Ra has no valence electron left to give once the defect's charge is 0, so at +2 the further holes are on the host's atoms. Only the nearest neighbours are listed, so longer bonds may be left out.", "The remaining notes are on the crystal's structure and ground state.", "Nearly all the compounds of Ra from which the hull is built are copies of like elements' compounds, so a missing competing phase is likelier than usual.", "The gap in r²SCAN+rVV10 is typically 20 to 30% too narrow, by our tests.", "With spin–orbit coupling a gap in r²SCAN+rVV10 is usually too narrow, so it needn't be nearer the real one than the gap without."], "caution": "Some of these results are doubtful; see the notes after them.", "values": {"host_band_gap_eV": 3.6, "stable_charges": [2, 0], "further_charges_may_be_stable": true, "transition_levels": [{"charges": "+2/0", "above_valence_band_eV": 0.12, "below_conduction_band_eV": 3.48}]}, "structure": {"cell": {"a": 4.67, "c": 11.512}, "sites": [["Ra", "2d", "1/3", "2/3", 0.3243], ["Sr", "1a", 0, 0, 0], ["Se", "1b", 0, 0, 0.5], ["Se", "2d", "1/3", "2/3", 0.8514]], "relaxed_in": "r²SCAN+rVV10", "starting_structure": "a guess, made by putting other elements into another crystal's structure, with its cell estimated from like compounds, by learned potentials and a fit to DFT's volumes"}, "ground_state": {"method": "r²SCAN+rVV10", "program": "our DFT code", "energy_above_hull_meV_per_atom": 22, "magnetic_order": "none"}, "notes_on_the_results": {"notes": ["VASP then ran DD-RSH-CAM on two of the defect's structures and on the perfect cell, with the atoms held. Those are the states that were stable in r²SCAN or might become so, and the hybrid hasn't tested any other charge. The valence-band top is the perfect cell's highest level, moved by r²SCAN's step from its k-point to the true top, and the gap of 3.6 eV is DD-RSH-CAM's by our DFT code. These values leave out spin–orbit coupling, which narrows the ground state's gap by 0.14 eV. DD-RSH-CAM's share of exact exchange falls from 100% at short range to 21% at long range, which is the inverse of the crystal's electronic permittivity, and is half way between at 0.4 Å.", "As the Fermi level rises through the gap, the defect's charge goes from +2 to 0. (+2/0) lies 0.12 eV above the valence-band top and 3.48 eV below the conduction-band bottom. It takes more than one electron at once, and there the charge +1 lies at most 0.12 eV higher (which is what a free hole adds to the charge of 0), so the size of any negative U isn't known. No negative state was found to be stable in the gap.", "Counting from the valence-band top, the study from r²SCAN+rVV10's energies, in HSE06's gap of 3.0 eV, has no level in the gap.", "At a charge of 0, it has 6 Se at 3.31 Å, where Sr had 6 Se at 3.19 Å. At a charge of +2, it has 6 Se at 3.16 to 3.35 Å, where Sr had 6 Se at 3.19 Å, and lies 0.5 Å off the site, and 2 Se atoms have moved 1.0 Å off their sites, and two Se have formed a bond of 2.46 Å.", "That near the valence-band top, and at so high a charge, (+2/0) may not lie in the gap at all, given the error of the correction for the cell's size."]}, "run_times": {"this_property": ["Our DFT code, r²SCAN DFPT permittivity and Born charges with their ground state (6 atoms, 72 k-points, 72-point k-mesh for the field's response in a reduced basis, 400-point k-mesh for the sum of the electric susceptibility): 7.7 min on 4 vCPUs (Intel Xeon).", "Our DFT code, RPA@r²SCAN dielectric matrix at one q-point with its ground state (6 atoms, 4 k-points, 907 empty bands, 150 eV screening cutoff): 15 s on 16 vCPUs (Intel Xeon).", "Our DFT code, DD-RSH-CAM single point (6 atoms, 50 k-points): 60 s on 16 vCPUs (Intel Xeon).", "Our DFT code, DD-RSH-CAM's screened stand-in single point with band energies (6 atoms, 50 k-points, bands at 1 k-point): 1.7 min on 16 vCPUs (AMD EPYC).", "Our DFT code, r²SCAN single point, 2 runs (6 atoms): 9 s (50 k-points) and 15 s (243 k-points) on 4 vCPUs (Intel Xeon).", "Our DFT code, r²SCAN single point with band energies, 3 runs (6 atoms): from 8 s (72 k-points, bands at 4 k-points) to 17 s (50 k-points, bands at 52 k-points) on 4 vCPUs (Intel Xeon), summing to 38 s.", "Our DFT code, HSE06 single point with band energies (6 atoms, 50 k-points, bands at 1 k-point): 1.7 min on 16 vCPUs (Intel Xeon).", "Our DFT code, r²SCAN DFPT Γ-point phonons, permittivity and Born charges with their ground state (6 atoms, 72 k-points, 72-point k-mesh for the field's response in a reduced basis, 400-point k-mesh for the sum of the electric susceptibility): 3.1 min on 16 vCPUs (Intel Xeon).", "pydefect, finite-size charge corrections, 15 runs: 2 to 3 s each on 4 vCPUs (AMD EPYC), summing to 40 s.", "Its runs, timed or not, include those on the perfect crystal, and the semilocal search for the defect's structures."]}}